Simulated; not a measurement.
{"formula": "WMoS4", "space_group": "P-3m1", "property": "point defect", "of": {"defect": "interstitial S"}, "method": {"name": "HSE06 supercell at one k-point, with the atoms held where r²SCAN+rVV10 left them after a search in PBEsol, and corrected for its size", "program": "VASP 6.6.1, with our DFT code for the band gap and the permittivities, and pydefect 0.10.1 for the correction", "known_error": "This sort of defect wasn't checked systematically, but donors' levels deeper than 0.1 eV were 0.3 eV from measured ones on average, and anion vacancies' 0.5 eV."}, "notes": ["Charges from 0 to −2 were calculated, in a supercell of 108 atoms whose images lie 9.5 Å apart. There, at one mean-value k-point, away from Γ, VASP relaxed nine defect structures with PBEsol, and then, with r²SCAN+rVV10, the best at each charge that the defect held. A relaxation stops, often at its first step in the second functional, once it is predicted to gain under 4 meV more in the first or 8 meV in the second, and that gain is counted. One that runs out of steps may have up to 50 meV left. The size correction (after Kumagai and Oba) uses a static permittivity of 5.6 to 14.0 by axis.", "Only its likeliest places were calculated, so a lower one may have been missed. Only the nearest neighbours are listed, so longer bonds may be left out."], "caution": "The crystal's structure or ground state is in some doubt; see the notes after the results.", "structure": {"cell": {"a": 3.172, "c": 24.925}, "sites": [["W", "2d", "1/3", "2/3", 0.1253], ["Mo", "2d", "1/3", "2/3", 0.6247], ["S", "2d", "1/3", "2/3", 0.3128], ["S", "2d", "1/3", "2/3", 0.4377], ["S", "2d", "1/3", "2/3", 0.8121], ["S", "2d", "1/3", "2/3", 0.9374]], "relaxed_in": "r²SCAN+rVV10", "starting_structure": "a calculated one from the Alexandria database"}, "values": {"host_band_gap_eV": 1.35, "stable_charges": [0], "further_charges_may_be_stable": true, "transition_levels": []}, "ground_state": {"method": "r²SCAN+rVV10", "program": "our DFT code", "energy_above_hull_meV_per_atom": 0, "magnetic_order": "none"}, "notes_on_the_results": {"notes": ["VASP then ran HSE06 on two of the defect's structures and on the perfect cell, with the atoms held. Those are the states that were stable in r²SCAN or might become so, and the hybrid hasn't tested any other charge. The valence-band top is the perfect cell's highest level, moved by r²SCAN's step from its k-point to the true top, and the gap of 1.3 eV is HSE06's by our DFT code. These values leave out spin–orbit coupling, which narrows the ground state's gap by 0.02 eV.", "The defect is neutral at every Fermi level, with no level found in the gap. No positive state was found to be stable in the gap. No negative state was found to be stable in the gap (though the crossing (0/−2) lies only 0.47 eV inside the conduction band).", "Counting from the valence-band top, the study from r²SCAN+rVV10's energies, in the same gap, has no level in the gap.", "At a charge of 0, it has 1 S at 1.87 Å.", "No run was made at a positive charge, since the search stops where PBEsol shows no level of the defect's own for more holes, so such a state isn't ruled out.", "The remaining notes are on the crystal's structure and ground state.", "The crystal's relaxation moved far from the starting structure.", "At its size, the gap in r²SCAN+rVV10 is typically 20 to 40% too narrow, by our tests, and can be under half the real one."]}, "run_times": {"this_property": ["Our DFT code, r²SCAN single point, 2 runs (12 atoms): 4 s (49 k-points) and 21 s (225 k-points) on 4 vCPUs.", "Our DFT code, r²SCAN single point with band energies (12 atoms, 144 k-points, bands at 122 k-points): 8 s on 16 vCPUs (AMD EPYC).", "Our DFT code, r²SCAN single point with band energies, 3 runs (12 atoms, 144 k-points): from 6 s (bands at 21 k-points) to 20 s (bands at 17 k-points) on 4 vCPUs, summing to 34 s.", "Our DFT code, HSE06 single point with band energies (12 atoms, 144 k-points, bands at 1 k-point): 1.9 min on 16 vCPUs (AMD EPYC).", "Our DFT code, HSE06 single point (12 atoms, 144 k-points): 61 s on 16 vCPUs (AMD EPYC).", "Our DFT code, r²SCAN DFPT Γ-point phonons, permittivity and Born charges with their ground state (12 atoms, 144 k-points, further k-points of its own for the field's response): 44 s on 16 vCPUs (AMD EPYC).", "pydefect, finite-size charge corrections, 7 runs: 2 to 4 s each on 4 vCPUs, summing to 18 s.", "Its runs, timed or not, include those on the perfect crystal, and the semilocal search for the defect's structures."]}}